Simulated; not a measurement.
{"formula": "CsDyZnTe3", "space_group": "Cmcm", "property": "the gap and the moments in a hybrid functional", "method": {"name": "a hybrid functional, starting from the crystal as relaxed in r²SCAN+rVV10", "program": "dft", "settings": {"hybrid": "r2SCANh"}, "run_in": "r²SCANh", "as_run": ["The DFT code calculated the crystal as relaxed in r²SCAN+rVV10, with no atom moved, in r²SCANh, which has 10% exact exchange at every range, with the rest of exchange and correlation from r²SCAN."], "in_general": "Bands and any moments are made self-consistent in the hybrid from the ground state's magnetic order, with atoms held and without spin–orbit coupling. The less a crystal screens, the more exact exchange it needs. In our tests against 125 nonmagnetic solids' measured gaps, HSE06 was mostly nearer where PBE0 gave under 5 eV, which averaged 0.5 too wide. PBE0 was nearer above. Beyond 6.5 eV both fell short. The DFT code gives the levels and the moments, and our own scripts find the band edges among them.", "caveats": ["The 4f electrons of Dy are held in the core, so these bands lack their levels, some of which may really lie inside a gap.", "Spin–orbit coupling, which is left out, may narrow this gap. In our tests on 257 tellurides, pooled over methods from PBE and r²SCAN to hybrids and G₀W₀, it took 0.2 eV off the gap in the median, and up to 0.6.", "Our PAW files hold the 4f electrons of Dy in the core, as those of a trivalent ion, so its 4f moments and levels are left out unless a method treats that shell by name."]}, "notes": ["The DFT code calculated the crystal as relaxed in r²SCAN+rVV10, with no atom moved, in r²SCANh, which has 10% exact exchange at every range, with the rest of exchange and correlation from r²SCAN.", "The 4f electrons of Dy are held in the core, so these bands lack their levels, some of which may really lie inside a gap."], "structure": {"cell": {"a": 4.376, "b": 16.74, "c": 11.604}, "sites": [["Cs", "4c", 0, 0.2556, 0.25], ["Dy", "4a", 0, 0, 0], ["Zn", "4c", 0, 0.5402, 0.25], ["Te", "4c", 0, 0.9419, 0.25], ["Te", "8f", 0, 0.377, 0.557]], "relaxed_in": "r²SCAN+rVV10", "starting_structure": "a measured one from the Crystallography Open Database"}, "values": {"band_gap_by_r²SCANh_in_eV": 2.21}, "notes_on_the_results": {"notes": ["Band gap (r²SCANh): 2.21 eV, indirect, from Γ to the zone-boundary point k = (0, 1, 0). The least direct gap is 2.23 eV, at Γ. Spin–orbit coupling, which is left out, may narrow this gap. In our tests on 257 tellurides, pooled over methods from PBE and r²SCAN to hybrids and G₀W₀, it took 0.2 eV off the gap in the median, and up to 0.6. r²SCAN+rVV10's own gap is 1.69 eV, and direct. Here k is in the reciprocal axes of the conventional cell."]}, "run_times": {"this_calculation": ["r²SCANh single point with band energies (12 atoms, 24 k-points, bands at 3 k-points): 1.7 min on 16 vCPUs (AMD EPYC)."]}}